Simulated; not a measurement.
{"formula": "Ag3Fe(AsO4)2", "space_group": "C2/m", "property": "Bader charges", "method": {"name": "r²SCAN+U (U = 2.5 eV on Fe), with Bader's analysis of the density", "program": "our DFT code", "known_error": "In our tests on over 100 crystals, our DFT code's and VASP's mean charges of an element differed by 0.01 e in the median, and by about 0.3 e at most, in perchlorates, where our DFT code's match a calculation with all the electrons."}, "notes": ["A Bader charge is not an oxidation state: in a salt it's usually smaller, and in an alloy it also counts how the atoms share the space.", "Our own script averages the atoms' charges, and gives any maximum of the density on a bond between two like atoms of a non-metal or metalloid to those atoms.", "The remaining notes are on the crystal's structure and ground state.", "In our tests on oxides, the gap in r²SCAN with a U missed measured ones by 0.5 eV on average, and was about as often too wide as too narrow.", "r²SCAN+U can choose the wrong magnetic order, or give one to a crystal that really has none."], "values": {"mean_charges_e": {"Ag": 0.7, "Fe": 2.02, "As": 2.8, "O": -1.22}, "mean_basin_volumes_Å3": {"Ag": 18.4, "Fe": 7.6, "As": 7.4, "O": 12.7}}, "structure": {"cell": {"a": 8.837, "b": 5.576, "c": 7.3, "beta": 93.97}, "sites": [["Ag", "2a", 0, 0, 0], ["Ag", "4i", 0.3271, 0, 0.8154], ["Fe", "2c", 0, 0, 0.5], ["As", "4i", 0.3421, 0, 0.3039], ["O", "4i", 0.227, 0, 0.478], ["O", "4i", 0.2414, 0, 0.0998], ["O", "8j", 0.0386, 0.2581, 0.6934]], "relaxed_in": "r²SCAN+U (U = 2.5 eV on Fe)", "starting_structure": "a calculated one, made by putting other elements into a structure from the Materials Project or the Crystallography Open Database and relaxing it with the learned potential PET-OMat"}, "ground_state": {"method": "r²SCAN+U", "program": "our DFT code", "energy_above_hull_meV_per_atom": 6, "magnetic_order": "antiferromagnetic"}, "run_times": {"this_property": ["Our DFT code, r²SCAN+U single point with Bader charges (28 atoms, 128 k-points, spin-polarised): 67 s on 16 vCPUs (AMD EPYC)."]}}